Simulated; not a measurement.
{"title": "The residual resistivity of CoSi2 (fluorite) with Al on sites of Si, 12.1 for each 100 of all its sites, which is 18% of its Si sites", "composition, at.%": {"Co": 33.3, "Si": 54.6, "Al": 12.1}, "the perfect crystal": "CoSi2 (fluorite), Fm-3m (225)", "series": ["The residual resistivity of CoSi2 (fluorite) with Al on sites of Si", "The residual resistivity of CoSi2 (fluorite) with defects, about 12 for each 100 of all the crystal's sites", "The residual resistivity of silicides with Al on sites of Si, about 12 for each 100 of all the crystal's sites"], "method": "The Kubo–Greenwood formula, summed by our own script on the levels and velocities of plane-wave PAW DFT in VASP 6.6.1, in r²SCAN, PBEsol and LDA, all on structures that PBEsol relaxed at 400 eV on 2×2×2 k-points. Each method has one self-consistent run on each cell, on 8 other inequivalent k-points, at 400 eV, with a Gaussian smearing of 0.1 eV and the PBE PAW datasets Al, Si and Co. These cells have no spin, since PBEsol, begun with parallel moments, had kept none over 0.15 μB by the end of its relaxation, though its iterations can lose weak ones. A periodic cell conducts perfectly by itself, so each one's conductivity, as a mean over directions, was summed with an added scattering rate η of 0.1 to 0.5 eV (a Lorentzian's half width), and fitted to 1/(ρ + aη) + cη. The result is the cells' mean ρ, and the extrapolation is our own. The atoms are at rest, so it leaves out phonons, as well as grain boundaries, surfaces, spin–orbit coupling and localisation beyond the cell.", "structures found by": "Three supercells of different shapes each had 69 Co and 138 Si sites. In each, 25 random Si atoms were replaced by Al. Each cell was shaken and relaxed on the learned potential PET-MAD, and PBEsol then relaxed its atoms and its cell. The disorder is frozen in, and wasn't annealed. We didn't calculate whether the crystal would hold so much, or would hold it in this form, so a real film may instead have other defects, clusters or a second phase.", "our tests": "We compared about 680 of our results with about 3 defects for each 100 sites, in PBEsol, with the dilute limit by another method and program, which they needn't match exactly. In hosts with ample carriers, about 530 defects with no spin gave a median of 0.99 times that limit, with four fifths between 0.78 and 1.22 times, and all between 0.3 and 2.5. Another 70 weak scatterers, whose limit is under 5 µΩ·cm, gave 0.8 to 2.3 times, and 34 that were run with spin 0.2 to 1.9. In semimetals and other hosts with few carriers, 46 gave 0.1 to 3.3 times. That leaves out the cases that we call unresolved and ten whose guests lay in another place, and no larger amount was compared. The functionals share these errors, so their spread is no bound on them.", "lab check": "This method narrowly passed its lab check on crystals. r²SCAN (or PBEsol, for three with moments) was off by a factor of 1.32 on average, where our limit for passing is 1.35, against the measured residual resistivities of 21 crystals with 2 to 26% of vacancies or solutes. It gave 0.6 to 1.3 times the measured value, but 3.5 times for one nitride whose perfect crystal is unstable. It put in the right order all ten pairs that differ only in amount, and whose measured values differ by over 20%. None had interstitials or exchanged atoms, and none was of NiAl, TiN, Ru, Mo, Rh or Ir.", "results": {"r²SCAN": {"the residual resistivity, in µΩ·cm": 14.5, "the same from each cell alone, µΩ·cm": [15.7, 15.5, 12.4], "the same from η of 0.2 to 0.6 eV, µΩ·cm": 15.6, "the same for the perfect crystal, which should give zero, µΩ·cm": 0.3, "states at the Fermi level, per eV and atom": 0.47, "the perfect crystal's states there": 0.31}, "PBEsol": {"the residual resistivity, in µΩ·cm": 13.6, "the same from each cell alone, µΩ·cm": [14.7, 14.3, 11.7], "the same from η of 0.2 to 0.6 eV, µΩ·cm": 14.8, "the same for the perfect crystal, which should give zero, µΩ·cm": 0.4, "states at the Fermi level, per eV and atom": 0.49, "the perfect crystal's states there": 0.34}, "LDA": {"the residual resistivity, in µΩ·cm": 13.4, "the same from each cell alone, µΩ·cm": [14.5, 14.1, 11.5], "the same from η of 0.2 to 0.6 eV, µΩ·cm": 14.6, "the same for the perfect crystal, which should give zero, µΩ·cm": 0.4, "states at the Fermi level, per eV and atom": 0.49, "the perfect crystal's states there": 0.34}}, "the methods' range, as % of their mean": 8, "the resistivity over the number of defects for each 100 of all the sites, µΩ·cm": {"r²SCAN": 1.2, "PBEsol": 1.1, "LDA": 1.1}, "each element's rough share of the states at the Fermi level within the atoms' spheres, in r²SCAN, %": {"Co": 78, "Si": 19, "Al": 3}, "the relaxed cells, in PBEsol": {"density, g/cm³": 4.94, "the perfect crystal's density, g/cm³": 5.09, "swelling over the perfect crystal with as many sites, % by volume (unsure by 0.5 points or more)": 2.7, "the largest principal strain of any cell against the perfect crystal, at equal volumes, % (unsure by up to 2 points)": 0.2, "rms move of the atoms from their sites, Å": 0.05, "shortest and typical distance from an atom of the first element to the nearest of the second, Å": {"Al–Al": [2.68, 2.72], "Al–Co": [2.32, 2.35], "Al–Si": [2.62, 2.65], "Co–Co": [3.58, 3.69], "Co–Si": [2.25, 2.28], "Si–Si": [2.57, 2.65]}}, "the first cell": {"vectors, Å": [[5.375, -8.055, 8.049], [-10.723, -8.03, -2.675], [8.049, -8.037, -10.706]], "atoms, Å": [["Al", 4.05, -14.77, -6.69], ["Al", -1.34, -17.37, -9.36], ["Al", 1.36, -14.74, -6.69], ["Al", 4.05, -17.42, -3.98], ["Al", -1.35, -12.03, -9.38], ["Al", 1.35, -12.03, -4.01], ["Al", 3.99, -12.08, -1.32], ["Al", 6.7, -9.38, -4.0], ["Al", 1.36, -17.43, -1.32], ["Al", 6.71, -12.07, -1.29], ["Al", -1.31, -17.46, -3.99], ["Al", -1.32, -14.75, -1.29], ["Al", -4.03, -14.73, -1.33], ["Al", 6.75, -9.41, 1.37], ["Al", -4.01, -12.01, -1.34], ["Al", -6.71, -12.04, -4.03], ["Al", -1.3, -12.04, 1.37], ["Al", 4.03, -9.44, 4.04], ["Al", -4.01, -6.7, -1.33], ["Al", -1.35, -4.02, 1.3], ["Al", 1.37, -4.02, 1.34], ["Al", 9.38, -14.74, -3.99], ["Al", 1.35, -20.11, -6.69], ["Al", 4.03, -9.37, -9.37], ["Al", 12.1, -14.77, -4.0], ["Si", 1.35, -14.73, -9.38], ["Si", 4.03, -12.06, -6.71], ["Si", 4.02, -12.05, -9.37], ["Si", 6.69, -9.35, -6.67], ["Si", 6.69, -9.37, -9.37], ["Si", -1.31, -14.71, -9.38], ["Si", 1.36, -17.42, -6.68], ["Si", 4.04, -14.75, -4.03], ["Si", 6.68, -12.07, -4.02], ["Si", 6.68, -12.05, -6.69], ["Si", -1.32, -17.41, -6.7], ["Si", 6.7, -14.75, -1.29], ["Si", 6.72, -14.74, -4.03], ["Si", 9.35, -12.1, -1.29], ["Si", 9.41, -12.08, -4.02], ["Si", 1.37, -17.42, -3.99], ["Si", 6.7, -17.42, -1.28], ["Si", 4.04, -6.71, -6.66], ["Si", 9.36, -14.77, -1.29], ["Si", 1.38, -20.13, -1.3], ["Si", 1.4, -20.09, -3.98], ["Si", 4.05, -17.42, -1.31], ["Si", 1.35, -9.37, -6.68], ["Si", -1.33, -14.72, -6.67], ["Si", 1.34, -12.06, -6.67], ["Si", 4.02, -9.37, -4.02], ["Si", 4.03, -9.37, -6.69], ["Si", -4.03, -14.71, -6.66], ["Si", -4.0, -14.7, -9.36], ["Si", -1.31, -12.06, -6.67], ["Si", 1.36, -14.73, -3.99], ["Si", 4.05, -12.04, -3.97], ["Si", 6.68, -9.4, -1.35], ["Si", -1.32, -14.71, -4.02], ["Si", 4.03, -14.75, 1.37], ["Si", 4.04, -14.75, -1.29], ["Si", 6.7, -12.08, 1.37], ["Si", -1.32, -17.44, -1.31], ["Si", 1.33, -14.74, -1.3], ["Si", 6.7, -14.76, 1.38], ["Si", -6.68, -12.08, -6.68], ["Si", 9.39, -12.09, 1.39], ["Si", -3.98, -9.35, -6.66], ["Si", -4.02, -12.07, -6.68], ["Si", -1.31, -9.34, -4.02], ["Si", -1.35, -9.35, -6.68], ["Si", 1.33, -6.71, -4.03], ["Si", -1.34, -12.05, -4.01], ["Si", 1.34, -9.35, -1.34], ["Si", 1.34, -9.35, -4.02], ["Si", 3.98, -6.7, -1.33], ["Si", 4.02, -6.7, -4.03], ["Si", -4.01, -12.05, -4.02], ["Si", 1.32, -12.08, 1.34], ["Si", 1.35, -12.06, -1.31], ["Si", 3.99, -9.37, 1.36], ["Si", 4.04, -9.36, -1.3], ["Si", -4.01, -14.72, -4.03], ["Si", -1.34, -12.04, -1.32], ["Si", 1.35, -14.76, 1.4], ["Si", 4.04, -12.06, 4.01], ["Si", 4.03, -12.09, 1.38], ["Si", 6.72, -9.41, 4.04], ["Si", -1.33, -14.75, 1.4], ["Si", 1.34, -4.04, -4.01], ["Si", -6.68, -9.38, -4.04], ["Si", -1.35, -17.44, 1.37], ["Si", -4.01, -6.7, -4.0], ["Si", -4.01, -9.37, -4.02], ["Si", -1.36, -6.71, -1.36], ["Si", -1.33, -6.7, -4.0], ["Si", 1.37, -4.04, -1.33], ["Si", -1.31, -9.38, 1.36], ["Si", -1.32, -9.38, -1.34], ["Si", 1.35, -6.7, 1.35], ["Si", 1.36, -6.72, -1.36], ["Si", -6.7, -12.04, -1.33], ["Si", -4.01, -9.36, -1.35], ["Si", 1.32, -9.42, 4.01], ["Si", 1.36, -9.38, 1.35], ["Si", 4.03, -6.7, 4.05], ["Si", 4.01, -6.71, 1.34], ["Si", -4.01, -11.99, 1.35], ["Si", -1.33, -14.76, 4.04], ["Si", -4.03, -4.03, -1.36], ["Si", 1.35, -12.08, 4.04], ["Si", 4.05, -9.39, 6.7], ["Si", -4.01, -14.75, 4.03], ["Si", -4.0, -14.8, 1.37], ["Si", -1.33, -12.07, 4.03], ["Si", -9.39, -9.38, -4.02], ["Si", -6.68, -6.68, -1.36], ["Si", -6.69, -9.36, -1.34], ["Si", 4.03, -14.73, -9.39], ["Si", -1.32, -4.04, -1.36], ["Si", -9.38, -9.37, -1.32], ["Si", -3.97, -9.39, 1.34], ["Si", 6.73, -14.73, -6.71], ["Si", -1.32, -6.71, 1.34], ["Si", 9.39, -12.06, -6.69], ["Si", 1.3, -17.39, -9.38], ["Si", -3.99, -12.06, 4.04], ["Si", 6.76, -17.45, -4.02], ["Si", -1.29, -9.39, 4.02], ["Si", 1.34, -6.69, 4.02], ["Si", -6.68, -12.06, 1.34], ["Si", 4.02, -17.41, -6.68], ["Si", 6.73, -20.12, -4.02], ["Si", 9.36, -17.42, -4.01], ["Si", 12.08, -14.78, -1.33], ["Si", 4.05, -20.11, -4.01], ["Si", -1.33, -14.72, -12.06], ["Si", 1.37, -12.05, -9.34], ["Co", 0.04, -16.02, -10.76], ["Co", 2.66, -13.36, -10.69], ["Co", 5.36, -10.71, -10.8], ["Co", 0.02, -18.76, -8.04], ["Co", 2.69, -16.14, -8.11], ["Co", 5.38, -13.41, -8.04], ["Co", 8.0, -10.69, -7.99], ["Co", 2.71, -18.77, -5.34], ["Co", 5.47, -16.1, -5.35], ["Co", 8.01, -13.37, -5.39], ["Co", 5.47, -18.77, -2.66], ["Co", 7.97, -16.09, -2.65], ["Co", 10.72, -13.39, -2.55], ["Co", -2.69, -13.43, -10.75], ["Co", -2.68, -15.98, -8.01], ["Co", 0.01, -13.39, -8.03], ["Co", 2.66, -10.73, -7.98], ["Co", 5.39, -7.99, -7.99], ["Co", 0.01, -16.08, -5.33], ["Co", 2.74, -13.36, -5.32], ["Co", 5.32, -10.74, -5.37], ["Co", 0.02, -18.87, -2.65], ["Co", 2.71, -16.01, -2.64], ["Co", 5.37, -13.48, -2.7], ["Co", 8.09, -10.78, -2.71], ["Co", 5.37, -16.09, 0.05], ["Co", 8.07, -13.46, 0.1], ["Co", -5.35, -13.4, -8.02], ["Co", -2.67, -10.72, -7.94], ["Co", -2.67, -13.38, -5.36], ["Co", -0.03, -10.67, -5.38], ["Co", 2.68, -8.04, -5.36], ["Co", -2.67, -16.06, -2.75], ["Co", 0.0, -13.38, -2.66], ["Co", 2.69, -10.63, -2.66], ["Co", 5.32, -8.0, -2.65], ["Co", 0.02, -16.1, 0.12], ["Co", 2.65, -13.45, 0.07], ["Co", 5.31, -10.7, 0.06], ["Co", 5.37, -13.43, 2.71], ["Co", 8.09, -10.79, 2.75], ["Co", -5.32, -10.68, -5.4], ["Co", -2.66, -8.02, -5.33], ["Co", -5.39, -13.42, -2.71], ["Co", -2.63, -10.66, -2.72], ["Co", 0.0, -8.03, -2.68], ["Co", 2.66, -5.41, -2.72], ["Co", -2.7, -13.4, 0.11], ["Co", 0.05, -10.67, -0.02], ["Co", 2.66, -8.03, 0.01], ["Co", -2.67, -16.1, 2.72], ["Co", 0.03, -13.44, 2.74], ["Co", 2.64, -10.77, 2.66], ["Co", 5.33, -8.03, 2.72], ["Co", 5.42, -10.78, 5.4], ["Co", -8.03, -10.63, -2.68], ["Co", -5.38, -8.06, -2.72], ["Co", -2.65, -5.33, -2.72], ["Co", -5.39, -10.64, 0.04], ["Co", -2.63, -8.08, 0.03], ["Co", 0.01, -5.44, -0.06], ["Co", -5.26, -13.4, 2.62], ["Co", -2.68, -10.68, 2.73], ["Co", 0.02, -8.04, 2.68], ["Co", 2.72, -5.4, 2.72], ["Co", -2.66, -13.41, 5.36], ["Co", 0.01, -10.75, 5.35], ["Co", 2.64, -8.09, 5.32], ["Co", -10.68, -8.07, -2.65]]}, "run_times": ["relaxations with the learned potential PET-MAD, and not DFT, 4 runs (207 atoms): 48 to 50 s each on 4 vCPUs (AMD EPYC).", "PBEsol test for moments, in VASP, 4 runs (207 atoms): 1,541 to 4,094 s each on 32 vCPUs (AMD EPYC).", "PBEsol relaxation, in VASP, 4 runs (207 atoms): 709 to 2,009 s each on 32 vCPUs (AMD EPYC, Intel Xeon).", "r²SCAN single point with optical matrix elements, in VASP, 6 runs (207 atoms): 1,661 to 2,479 s each on 32 vCPUs (AMD EPYC, Intel Xeon).", "PBEsol single point with optical matrix elements, in VASP, 6 runs (207 atoms): 1,045 to 1,984 s each on 32 vCPUs (AMD EPYC, Intel Xeon).", "LDA single point with optical matrix elements, in VASP, 6 runs (207 atoms): 1,240 to 2,546 s each on 32 vCPUs (AMD EPYC, Intel Xeon)."]}